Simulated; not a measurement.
{"formula": "SrHfO3", "space_group": "Pnma", "property": "point defect", "of": {"defect": "Cl on O's site", "site": ["O", "4c", 0.4849, 0.25, 0.5694]}, "method": {"name": "HSE06 supercell at one k-point, with the atoms relaxed from where r²SCAN left them after a search in PBEsol, and corrected for its size, with r²SCAN's changes of energy in a larger supercell of 200 atoms", "program": "VASP 6.6.1, with our DFT code for the band gap and the permittivities, and pydefect 0.10.1 for the correction", "known_error": "Twenty donors' levels were 0.13 eV from measured ones on average, but the eight deeper than 0.1 eV were 0.3 off and the worst 1.2; those tests had no larger supercell and no relaxation in the hybrid."}, "notes": ["Only the nearest neighbours are listed, so longer bonds may be left out. An element's sites are numbered in the order in which the structure lists them.", "The remaining notes are on the crystal's structure and ground state.", "The gap in r²SCAN is typically 20 to 30% too narrow, by our tests.", "With spin–orbit coupling a gap in r²SCAN is usually too narrow, so it needn't be nearer the real one than the gap without."], "caution": "Some of these results are doubtful; see the notes after them.", "values": {"host_band_gap_eV": 5.86, "stable_charges": [1, 0], "transition_levels": [{"charges": "+1/0", "above_valence_band_eV": 5.85, "below_conduction_band_eV": 0.01, "kind": "shallow donor"}]}, "structure": {"cell": {"a": 5.798, "b": 8.164, "c": 5.768}, "sites": [["Sr", "4c", 0.0264, 0.25, 0.4943], ["Hf", "4a", 0, 0, 0], ["O", "4c", 0.4849, 0.25, 0.5694], ["O", "8d", 0.2176, 0.5365, 0.7175]], "relaxed_in": "r²SCAN", "starting_structure": "a calculated one from the Materials Project"}, "ground_state": {"method": "r²SCAN", "program": "our DFT code", "energy_above_hull_meV_per_atom": 0, "magnetic_order": "none"}, "notes_on_the_results": {"notes": ["Charges from +1 to −1 were calculated, in a supercell of 80 atoms whose images lie 11.5 Å apart. There, at one mean-value k-point, away from Γ, VASP relaxed 25 defect structures with PBEsol, and then, with r²SCAN, the best at each charge that the defect held. A relaxation stops, often at its first step in the second functional, once it is predicted to gain under 4 meV more in the first or 8 meV in the second, and that gain is counted. One that runs out of steps may have up to 50 meV left. The size correction (after Kumagai and Oba) uses a static permittivity of 27 to 31 by axis. Each of two sites of O had its own search through the charges. The numbers here are for the site O1, on which the defect costs least in r²SCAN, to within 0.05 eV, at a charge of +1.", "VASP then relaxed the perfect cell and three of the defect's structures in HSE06, on the same lattice. The perfect cell's atoms hardly moved. The valence-band top is the perfect cell's highest level, moved by r²SCAN's step from its k-point to the true top, and the gap of 5.9 eV is HSE06's by our DFT code. These values leave out spin–orbit coupling, which narrows the ground state's gap by 0.11 eV.", "With r²SCAN, VASP also relaxed the states that are stable or nearly so in a larger supercell, of 200 atoms whose images lie 15.3 Å apart, and corrected them likewise. That changed their energies by −0.10 eV at +1. HSE06 wasn't run in that cell, and its energies at those charges are given the same changes.", "As the Fermi level rises through the gap, the defect's charge goes from +1 to 0. (+1/0) is shallow: no deeper state of its electron was found, and a hydrogen-like model with a calculated band mass of 0.65 free-electron masses binds it by roughly 0.01 eV. No negative state was found to be stable in the gap (though the crossing (+1/−1) lies only 0.31 eV inside the conduction band).", "Counting from the valence-band top, the study from r²SCAN's energies, in the same gap, has (+1/0) shallow, about 0.01 eV from the conduction-band bottom by a hydrogen-like model.", "At a charge of +1, it has 2 Hf at 2.46 Å, 3 Sr at 2.70 to 3.11 Å and 2 O at 3.00 Å, where O had 2 Hf at 2.08 Å, 3 Sr at 2.53 to 3.17 Å and 2 O at 2.97 Å, and lies 0.3 Å off the site.", "At a charge of −1 it can rearrange, but the best such structure that was found misses being stable by 0.63 eV where it comes nearest: it has 2 Hf at 2.44 Å, 2 Sr at 2.61 to 2.67 Å and 3 O at 2.66 to 2.82 Å, where O had 2 Hf at 2.08 Å and 2 Sr at 2.53 to 2.69 Å, and lies 1.1 Å off the site.", "In HSE06 some of the charge is in a band at a charge of 0, so that state is left out.", "The defect's own relaxation in HSE06 gained 0.01 eV at +1 and 0.02 eV at −1.", "At a charge of −1 the extra electrons spread widely from each of the search's usual starting structures that settled in PBEsol, whose conduction band lies too low. So four distorted starting structures were relaxed again at a k-point where that band lies 0.26 eV higher. The lowest structure that kept those electrons localised was relaxed in r²SCAN at the usual k-point, and kept them there too.", "The levels on the other site are only for information, and are from r²SCAN's energies in the first supercell, counted from HSE06's valence-band top. On O2 it costs 0.04 eV more in mid-gap, and has (+1/0) shallow, about 0.01 eV from the conduction-band bottom by a hydrogen-like model.", "These further numbers aren't settled. A state at a charge of 0 isn't counted, since some of the charge is in a band. If it is counted, then by HSE06's own states, at +1, 0 and −1, (+1/0) lies 0.16 eV inside the conduction band. The energy of so spread an electron depends on the cell. At its one k-point, the perfect crystal's lowest empty level lies 0.29 eV above the conduction-band bottom, and the electron gains up to 0.12 eV by exchange with itself.", "A shallow level's depth isn't the hybrid's own, since the model takes its mass and permittivity from the study in r²SCAN. HSE06 often makes so wide a gap too narrow, by a few tenths of an eV or, in the widest, by over 2 eV, so levels may lie further from one edge or both than is given, and one just inside the true gap may be missed."]}, "run_times": {"this_property": ["Our DFT code, r²SCAN single point (20 atoms, 36 k-points): 7 s on 4 vCPUs (AMD EPYC 9R45).", "Our DFT code, HSE06 single point with band energies (20 atoms, 24 k-points, bands at 5 k-points): 2.0 min on 16 vCPUs (AMD EPYC).", "Our DFT code, r²SCAN single point with band energies (20 atoms, 64 k-points, bands at 4 k-points): 17 s on 4 vCPUs (AMD EPYC).", "Our DFT code, r²SCAN DFPT Γ-point phonons, permittivity and Born charges with their ground state (20 atoms, 36 k-points, further k-points of its own for the field's response): 66 s on 16 vCPUs (AMD EPYC).", "pydefect, finite-size charge corrections, 30 runs: 2 to 3 s each on 4 vCPUs, summing to 74 s.", "Its runs, timed or not, include those on the perfect crystal, and the semilocal search for the defect's structures."]}}